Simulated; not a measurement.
{"formula": "SrHgO2", "space_group": "R-3m", "property": "electronic permittivity and Born charges", "method": {"name": "HSE06 perturbation theory, with the ions held, on the structure from r²SCAN", "program": "dft", "known_error": "In our tests of HSE06 on 19 crystals without moments, the electronic permittivity was typically 2% from the measured one, and at worst 35% too low."}, "notes": ["The indices and the reflectance, at normal incidence, hold well below the gap and above the vibrations, and the polarisability is by Clausius and Mossotti's relation. A single permittivity is a mean over directions, and the single index and the reflectance follow from the mean electronic permittivity. The principal indices are listed lowest first, and the birefringence is their spread.", "Tensors have x along a and y in the plane of a and b, and a Born tensor is that of the atom at its site's listed position, with a row for each direction of the field.", "The structure's stability wasn't tested in HSE06.", "The values leave out spin–orbit coupling.", "The remaining notes are on the crystal's structure and ground state.", "A measured crystal that otherwise matches it is reported with a distortion to a lower symmetry, which the calculated one lacks.", "The gap in r²SCAN is typically 20 to 30% too narrow, by our tests."], "values": {"electronic_permittivity": 3.34, "refractive_index": 1.83, "principal_refractive_indices": [1.736, 1.736, 1.997], "birefringence": 0.261, "reflectance_below_the_gap": 0.086, "electronic_polarisability_Å3_per_formula_unit": 8.46, "electronic_permittivity_tensor": [[3.01, 0, 0], [0, 3.01, 0], [0, 0, 3.99]], "born_charges_e": [{"site": "Sr", "mean": 2.57, "tensor": [[2.49, 0, 0], [0, 2.49, 0], [0, 0, 2.73]]}, {"site": "Hg", "mean": 1.13, "tensor": [[0.34, 0, 0], [0, 0.34, 0], [0, 0, 2.72]]}, {"site": "O", "mean": -1.85, "tensor": [[-1.41, 0, 0], [0, -1.41, 0], [0, 0, -2.72]]}]}, "structure": {"cell": {"a": 3.834, "c": 19.059}, "sites": [["Sr", "3a", 0, 0, 0], ["Hg", "3b", 0, 0, 0.5], ["O", "6c", 0, 0, 0.3969]], "relaxed_in": "r²SCAN", "starting_structure": "a measured one from the Crystallography Open Database"}, "ground_state": {"method": "r²SCAN", "program": "dft", "energy_above_hull_meV_per_atom": 0, "magnetic_order": "none"}, "notes_on_the_results": {"notes": ["The remaining notes are on the crystal's structure and ground state.", "The crystal's relaxation began in space group P3_221 with 12 atoms in the primitive cell, and ended within 0.03 Å of the higher symmetry of space group R-3m."]}, "run_times": {"this_property": ["HSE06 single point (4 atoms, 32 k-points): 6 s on 16 vCPUs (Intel Xeon).", "HSE06 DFPT permittivity and Born charges with their ground state (4 atoms, 32 k-points, further k-points of its own for the field's response): 15 s on 16 vCPUs (Intel Xeon).", "Together these used 5.6 vCPU-minutes."]}}